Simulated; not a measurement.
{"material": "amorphous SiO₂/largely crystalline HfO₂ with an oxide layer of 50% Nb and 50% Tb", "family": "dipole layers between amorphous silica and largely crystalline hafnia", "design": {"dopant": "Nb", "codopant": "Tb", "share": 50}, "added_cations_1e14_per_cm2": {"Nb": 3.63, "Tb": 3.63}, "method": "Learned potentials made this structure. NEP89 quenched the two films, and PET-MAD relaxed them, and then, with every mass set to 25 u, melted the middle of the stack at 5000 K, held it at 3200 K for 4.5 ps, cooled it to 1400 K in 9 ps and then to 100 K, and relaxed it. r²SCAN in our DFT code at 500 eV (PAW, Γ point, dipole correction) then relaxed it for up to 12 steps, towards 0.12 eV/Å. Atoms tagged 0 stayed where the potentials put them, and those tagged 2 moved as one body. The undoped stacks' and crystalline oxides' values were calculated beforehand in our DFT code, with the same PAW files. A threshold shift is the vacuum step of a blank, which is the same stack with a layer of HfO₂, less this stack's. The learned potential is poor for open 4f shells, so it melted Y in place of Tb, and only the DFT relaxation tells the two apart. There Tb is trivalent, with its 4f electrons held in the core, so their levels are left out of the gap.", "check_against_measurements": "This method missed its check: for six elements, differences between mean shifts were 0.32 V off, where 0.25 was allowed and predicting no change gives 0.44. That supports a large change's direction, and not its size. The other quantities are unchecked. No measured shift was compared for Nb. No measured shift was compared for Tb.", "limits": "There is no silicon channel, gate metal or fixed charge, and the layer was put at the interface by hand. The potentials have no explicit long-range electrostatics. PET-MAD's energies favour large dipoles more than r²SCAN's do, so it probably exaggerates differences between layers. The slab's free faces can set its gap. The melt's height is fixed by an assumed volume for each oxide, which the added thickness mostly repeats.", "note": "This is one small glass. Its step scatters from glass to glass by 0.6 to 1.2 V, depending on the layer, so only the mean of many is a prediction. A state's shares are as our DFT code divides it among the atoms, and another division would give other shares.", "caution": "Some of these results are doubtful; see the notes after them.", "zero_of_the_shifts": "The blank only adds HfO₂ to HfO₂, which should shift nothing, yet its vacuum step lies 0.26 ± 0.05 V from that of the stack with no layer, for an unknown cause. So the zero of these shifts is unsure by about that much, and those from the blank were mostly more negative than the measured ones. This layer's mean shift is negative from the blank and positive from the stack with no layer, so the calculation doesn't show which way it moves a threshold.", "threshold_shift_of_all_cells_V": {"mean": -0.138, "standard_error": 0.072, "cells": 128, "mean_from_the_stack_with_no_layer": 0.127}, "r2SCAN": {"vacuum_step_hafnia_less_silica_eV": -1.64, "slab_gap_eV": 3.259, "highest_filled_state_shares": {"O": 0.95, "Si": 0.02, "Hf": 0.02, "Tb": 0.01, "Nb": 0.0}, "lowest_empty_state_shares": {"O": 0.33, "Si": 0.0, "Hf": 0.09, "Tb": 0.01, "Nb": 0.57}, "threshold_shift_V": -0.05, "largest_force_left_eV_per_angstrom": 0.104, "dopants": {"Nb": {"effective_coordination_number": 4.68, "oxygen_bond_angstrom": 1.915, "share_of_its_oxygens_on_Si": 0.05, "share_of_its_oxygens_on_Hf": 0.79}, "Tb": {"effective_coordination_number": 4.6, "oxygen_bond_angstrom": 2.242, "share_of_its_oxygens_on_Si": 0.44, "share_of_its_oxygens_on_Hf": 0.31}}, "Si_O_Si_bridges": 43, "oxygens_on_one_Si": 10, "O_O_bonds": 0}, "structure_from_the_learned_potentials": {"cell_angstrom": [10.5, 10.5, 30.0], "elements": "O O O O O O O O O Si O O Si Si O Si Si Si O O O O O O O Si O O O O O Si O O O O O O O O O O Si Si Si O Si O O O Si O O O Si Si O O Si Si Si O Si O Si Si O O Si O Si Si O Hf O O O O O O O Hf Hf O O O Hf Hf O Hf O O O Hf Hf O Hf O O O Hf O O O O O O Hf O O O O Hf O O Hf O Hf Hf O O O O Hf O Hf O O O O O Hf O Hf Hf O Hf Hf O Hf O Hf O O O O O O O O O Tb O Tb O O Nb Nb O O Nb O O Nb Tb O O Tb", "tags": "100100010010101110101101110110001101111000110010000000101110111110110000222121121221112121122211111112121211212221111122122112111222221221222122111111111111111111111111", "positions_angstrom": [[1.773, 2.342, 10.333], [7.977, 2.748, 7.127], [0.426, 9.484, 7.709], [2.425, 9.763, 13.291], [2.584, 2.646, 5.999], [4.185, 0.449, 6.46], [9.515, 9.741, 5.522], [1.72, 5.677, 10.22], [2.039, 4.202, 8.026], [7.746, 1.691, 8.322], [0.143, 9.265, 12.23], [6.371, 1.012, 7.866], [2.537, 1.037, 9.735], [0.568, 9.525, 6.083], [5.765, 7.042, 12.778], [5.413, 5.372, 9.878], [1.482, 5.469, 11.819], [9.56, 9.828, 8.497], [6.747, 10.409, 10.064], [1.297, 8.131, 5.585], [8.598, 6.186, 10.393], [4.166, 0.825, 9.879], [8.597, 4.931, 5.885], [7.307, 8.695, 11.764], [9.7, 2.879, 11.398], [0.802, 2.59, 11.631], [0.085, 3.268, 6.497], [5.47, 10.12, 16.633], [5.943, 6.884, 10.165], [8.351, 9.051, 7.741], [9.152, 0.88, 8.327], [5.559, 10.349, 7.118], [5.511, 4.375, 13.853], [10.458, 5.991, 12.196], [2.138, 6.81, 7.761], [1.918, 10.303, 10.598], [9.29, 9.395, 10.025], [6.974, 2.648, 12.276], [1.45, 3.916, 12.276], [9.245, 4.48, 8.469], [2.243, 1.184, 8.152], [7.773, 6.522, 7.836], [8.811, 6.069, 12.019], [4.502, 0.93, 16.761], [9.147, 3.828, 6.961], [1.614, 5.299, 5.702], [6.34, 4.149, 12.514], [8.038, 7.598, 5.5], [1.598, 0.23, 5.75], [6.657, 4.666, 9.096], [1.607, 3.85, 6.507], [4.051, 5.562, 9.019], [10.165, 6.702, 6.865], [6.602, 9.758, 5.979], [8.215, 2.174, 11.336], [1.216, 6.734, 6.426], [0.953, 1.294, 12.571], [5.455, 2.285, 16.825], [5.177, 10.047, 9.825], [2.69, 1.112, 6.582], [5.892, 7.863, 11.437], [2.458, 6.288, 12.777], [8.022, 9.877, 10.916], [4.806, 9.01, 11.025], [1.378, 10.266, 12.157], [8.066, 5.465, 9.017], [5.293, 4.555, 11.278], [8.469, 0.633, 11.81], [8.619, 6.443, 6.464], [5.19, 9.317, 8.35], [2.451, 5.576, 8.774], [8.099, 9.102, 6.13], [5.533, 3.925, 22.683], [4.063, 7.426, 24.07], [2.767, 2.179, 24.445], [9.435, 2.019, 20.196], [5.21, 9.176, 24.496], [6.707, 7.549, 18.868], [6.901, 2.238, 20.781], [8.062, 3.927, 22.493], [9.552, 7.324, 18.813], [6.649, 5.676, 22.974], [1.398, 2.179, 22.97], [4.083, 9.243, 20.004], [6.824, 5.776, 20.872], [0.54, 9.233, 17.091], [1.4, 9.178, 22.968], [5.22, 8.968, 18.327], [10.461, 2.176, 24.497], [2.867, 0.448, 20.334], [8.647, 7.161, 13.221], [2.768, 9.18, 24.443], [2.766, 5.682, 24.444], [4.063, 0.426, 24.073], [8.332, 3.842, 20.147], [6.352, 0.165, 19.093], [0.475, 2.33, 18.9], [8.12, 1.123, 15.775], [8.978, 10.197, 18.342], [1.692, 5.701, 20.822], [8.193, 7.49, 20.4], [2.813, 7.428, 22.486], [1.692, 9.104, 20.834], [5.208, 5.675, 24.496], [4.171, 2.068, 20.607], [8.017, 5.678, 24.45], [9.426, 9.211, 20.607], [5.59, 2.06, 19.153], [0.283, 3.928, 22.684], [6.975, 9.116, 20.939], [0.284, 7.428, 22.683], [10.461, 9.177, 24.496], [9.314, 7.427, 24.076], [3.387, 5.878, 16.211], [1.682, 2.252, 20.785], [3.12, 3.897, 20.425], [1.792, 3.969, 18.884], [3.302, 9.427, 15.054], [4.062, 3.925, 24.074], [8.063, 0.427, 22.491], [9.369, 5.577, 20.592], [8.019, 2.179, 24.451], [8.064, 7.426, 22.492], [0.316, 9.076, 19.145], [1.88, 7.866, 15.149], [6.65, 2.178, 22.976], [3.373, 8.705, 17.102], [9.754, 4.043, 18.625], [7.578, 2.484, 18.372], [2.812, 0.428, 22.487], [5.535, 0.428, 22.684], [9.315, 0.426, 24.074], [0.284, 0.427, 22.68], [1.398, 5.679, 22.97], [3.068, 7.436, 20.415], [5.209, 2.176, 24.5], [6.651, 9.177, 22.973], [8.043, 0.281, 20.288], [5.537, 7.426, 22.682], [9.313, 3.927, 24.077], [8.018, 9.18, 24.448], [0.407, 5.647, 19.198], [2.81, 3.928, 22.489], [10.46, 5.678, 24.498], [4.222, 5.706, 20.783], [9.251, 9.272, 15.082], [3.42, 0.877, 15.611], [8.15, 4.114, 15.927], [7.192, 7.116, 15.986], [7.777, 4.925, 12.431], [1.691, 7.413, 18.894], [0.148, 7.92, 13.734], [3.944, 0.945, 18.324], [7.104, 8.336, 14.363], [4.798, 8.362, 14.583], [0.548, 6.073, 17.064], [2.215, 7.077, 16.835], [5.631, 5.771, 19.347], [0.034, 1.584, 17.02], [1.282, 0.41, 19.092], [7.399, 2.603, 16.527], [7.229, 4.948, 18.591], [4.309, 7.017, 18.692], [9.676, 10.438, 16.591], [8.508, 6.011, 17.058], [4.783, 4.016, 19.036], [7.7, 2.33, 9.808], [4.228, 6.135, 14.068]]}, "structure_after_r2SCAN": {"cell_angstrom": [10.5, 10.5, 30.0], "elements": "O O O O O O O O O Si O O Si Si O Si Si Si O O O O O O O Si O O O O O Si O O O O O O O O O O Si Si Si O Si O O O Si O O O Si Si O O Si Si Si O Si O Si Si O O Si O Si Si O Hf O O O O O O O Hf Hf O O O Hf Hf O Hf O O O Hf Hf O Hf O O O Hf O O O O O O Hf O O O O Hf O O Hf O Hf Hf O O O O Hf O Hf O O O O O Hf O Hf Hf O Hf Hf O Hf O Hf O O O O O O O O O Tb O Tb O O Nb Nb O O Nb O O Nb Tb O O Tb", "tags": "100100010010101110101101110110001101111000110010000000101110111110110000222121121221112121122211111112121211212221111122122112111222221221222122111111111111111111111111", "positions_angstrom": [[1.757, 2.289, 10.332], [7.977, 2.748, 7.127], [0.426, 9.484, 7.709], [2.379, 9.613, 13.316], [2.584, 2.646, 5.999], [4.185, 0.449, 6.46], [9.515, 9.741, 5.522], [1.708, 5.654, 10.212], [2.039, 4.202, 8.026], [7.746, 1.691, 8.322], [0.106, 9.246, 12.214], [6.371, 1.012, 7.866], [2.535, 0.996, 9.733], [0.568, 9.525, 6.083], [5.747, 6.991, 12.774], [5.408, 5.354, 9.874], [1.455, 5.413, 11.796], [9.56, 9.828, 8.497], [6.741, 10.385, 10.081], [1.297, 8.131, 5.585], [8.584, 6.194, 10.383], [4.164, 0.802, 9.886], [8.597, 4.931, 5.885], [7.306, 8.651, 11.767], [9.716, 2.818, 11.434], [0.819, 2.532, 11.646], [0.085, 3.268, 6.497], [5.378, 9.88, 16.657], [5.937, 6.861, 10.173], [8.351, 9.051, 7.741], [9.152, 0.88, 8.327], [5.559, 10.349, 7.118], [5.516, 4.293, 13.83], [10.421, 5.893, 12.16], [2.138, 6.81, 7.761], [1.936, 10.252, 10.608], [9.283, 9.372, 10.015], [6.957, 2.574, 12.265], [1.48, 3.867, 12.27], [9.245, 4.48, 8.469], [2.243, 1.184, 8.152], [7.773, 6.522, 7.836], [8.782, 6.005, 11.993], [4.41, 0.686, 16.811], [9.147, 3.828, 6.961], [1.614, 5.299, 5.702], [6.321, 4.071, 12.48], [8.038, 7.598, 5.5], [1.598, 0.23, 5.75], [6.657, 4.666, 9.096], [1.607, 3.85, 6.507], [4.051, 5.562, 9.019], [10.165, 6.702, 6.865], [6.602, 9.758, 5.979], [8.223, 2.129, 11.339], [1.216, 6.734, 6.426], [1.017, 1.241, 12.587], [5.365, 2.033, 16.867], [5.174, 10.023, 9.833], [2.69, 1.112, 6.582], [5.886, 7.834, 11.444], [2.375, 6.28, 12.772], [8.02, 9.836, 10.92], [4.801, 8.983, 11.033], [1.383, 10.198, 12.165], [8.066, 5.465, 9.017], [5.268, 4.514, 11.263], [8.475, 0.59, 11.811], [8.619, 6.443, 6.464], [5.19, 9.317, 8.35], [2.451, 5.576, 8.774], [8.099, 9.102, 6.13], [5.482, 3.628, 22.706], [4.012, 7.128, 24.093], [2.717, 1.881, 24.468], [9.365, 1.728, 20.21], [5.159, 8.878, 24.519], [6.624, 7.272, 18.909], [6.843, 1.954, 20.809], [8.012, 3.629, 22.516], [9.487, 7.027, 18.851], [6.599, 5.378, 22.997], [1.348, 1.881, 22.993], [4.02, 8.957, 20.03], [6.777, 5.459, 20.889], [0.478, 8.935, 17.144], [1.349, 8.88, 22.991], [5.144, 8.698, 18.349], [10.41, 1.878, 24.52], [2.806, 0.158, 20.362], [8.625, 7.066, 13.212], [2.718, 8.883, 24.466], [2.716, 5.384, 24.467], [4.012, 0.128, 24.096], [8.266, 3.562, 20.16], [6.287, -0.118, 19.121], [0.416, 2.039, 18.938], [8.009, 0.786, 15.891], [8.919, 9.918, 18.394], [1.651, 5.411, 20.837], [8.128, 7.199, 20.419], [2.762, 7.13, 22.509], [1.636, 8.802, 20.86], [5.157, 5.377, 24.519], [4.108, 1.782, 20.652], [7.967, 5.381, 24.472], [9.366, 8.914, 20.647], [5.526, 1.771, 19.205], [0.232, 3.63, 22.707], [6.914, 8.82, 20.959], [0.233, 7.13, 22.706], [10.411, 8.88, 24.519], [9.263, 7.129, 24.099], [3.307, 5.679, 16.18], [1.62, 1.966, 20.807], [3.068, 3.612, 20.448], [1.743, 3.674, 18.911], [3.241, 9.214, 15.096], [4.011, 3.627, 24.097], [8.012, 0.13, 22.514], [9.33, 5.278, 20.621], [7.968, 1.882, 24.474], [8.014, 7.128, 22.514], [0.256, 8.779, 19.182], [1.818, 7.693, 15.175], [6.6, 1.88, 22.999], [3.306, 8.459, 17.145], [9.7, 3.749, 18.654], [7.496, 2.236, 18.409], [2.762, 0.13, 22.51], [5.484, 0.13, 22.707], [9.265, 0.128, 24.097], [0.234, 0.13, 22.703], [1.347, 5.381, 22.993], [3.012, 7.143, 20.434], [5.159, 1.879, 24.523], [6.6, 8.879, 22.996], [7.991, -0.017, 20.308], [5.486, 7.129, 22.706], [9.262, 3.629, 24.1], [7.968, 8.882, 24.472], [0.348, 5.35, 19.223], [2.76, 3.63, 22.512], [10.409, 5.38, 24.521], [4.188, 5.426, 20.811], [9.276, 9.083, 15.08], [3.31, 0.649, 15.678], [8.094, 3.805, 15.948], [7.185, 6.921, 15.987], [7.756, 4.844, 12.362], [1.631, 7.123, 18.916], [0.176, 7.804, 13.661], [3.871, 0.666, 18.378], [7.077, 8.205, 14.395], [4.744, 8.161, 14.641], [0.486, 5.799, 17.078], [2.122, 6.846, 16.843], [5.576, 5.487, 19.361], [-0.018, 1.306, 17.049], [1.216, 0.117, 19.134], [7.31, 2.318, 16.563], [7.192, 4.715, 18.594], [4.237, 6.73, 18.711], [9.634, 10.169, 16.638], [8.499, 5.735, 17.022], [4.733, 3.732, 19.063], [7.712, 2.321, 9.813], [4.176, 6.0, 14.045]]}, "notes_on_the_results": {"known_limit": "Where our DFT code holds a lanthanide's 4f shell in the core, it uses pslibrary's PAW files with an added f projector. That projector was set by agreement with VASP, so a repeat in VASP isn't wholly independent. "}, "run_times": ["melt and quench of 2 cells with the learned potential PET-MAD, 64 runs (168 atoms): 2,110 to 5,756 s each on 4 vCPUs (AMD EPYC, Intel Xeon).", "r²SCAN relaxation in our DFT code, 128 runs (168 atoms): 141 to 1,227 s each on 16 vCPUs (AMD EPYC, Intel Xeon).", "HSE06 single point in our DFT code, 4 runs (168 atoms): 643 to 1,823 s each on 16 vCPUs (AMD EPYC, Intel Xeon)."]}